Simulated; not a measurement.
{"formula": "Li3Nd3W2O12", "space_group": "Ia-3d", "property": "relaxed structure and formation energy", "method": {"name": "r²SCAN", "program": "our DFT code", "known_error": "On compounds of trivalent lanthanides with 4f in the core in our tests, it missed measured volumes by 1.5% and five formation enthalpies by 0.1 eV per atom on average. Its competing phases and elements may have used any of our builds. Put on one zero, their energies agreed within 0.13 meV per atom in nine of ten, but about one magnetic run in fifty ended in another state."}, "notes": ["A learned potential took the relaxation's first steps, and DFT finished it. No distortion of lower symmetry was looked for, except any that an order of spins or orbitals brings, so the crystal may be unstable against one.", "The values with spin–orbit coupling rest on a further run, with no atom moved. All the others leave it out. In our tests on six compounds, our DFT code and VASP differed by 0.01 eV per atom on average in the coupling's effect on the formation energy.", "The hull is built from a list of measured and predicted phases of these elements, in the same method. Most of those were relaxed by a learned potential and then loosely by DFT, which in a few left the potential's cell as it was.", "The formation energy is relative to bcc Li, double hcp Nd, bcc W and O₂ molecules.", "Our list of phases has no other structure of this formula, so none was compared.", "Nd is calculated as trivalent, with its 4f electrons held in the core, so their moment and levels are left out. Its PAW file is pslibrary's, regenerated with an added f projector that was set by agreement with VASP.", "Holding 4f in the core leaves false steps in formation energy from one lanthanide to the next. In our tests against measurement, and relative to La₂O₃, the sesquioxides in plain r²SCAN are bound too weakly by 0.4 eV for each Pr, 0.25 for Nd and 0.1 for Sm, and too strongly by up to 0.1 for Tb to Er and 0.2 for Tm. Gd's and Lu's, with 4f in the valence, are 0.15 and 0.2 too weak on that scale. The steps are smaller in alloys. The energy above the hull mostly cancels these steps. A frozen 4f shell overstates the lanthanides' contraction. In our r²SCAN tests against measured cells, insulators' volumes were typically 2% too large with Pr or Nd and 1 to 2% too small with Dy to Tm, against 0.5% too large with Y, La or Lu.", "The gap in r²SCAN is usually too narrow, but the 4f levels that are left out, above all Pr's and Tb's, can really lie inside a wide gap, and make the real one narrower still.", "Its values with spin–orbit coupling are our DFT code's without it, plus the changes that VASP finds in r²SCAN, since our DFT code can't add it with our PAW files that hold 4f electrons in the core."], "structure": {"cell": {"a": 12.488}, "sites": [["Li", "24d", 0.375, 0, 0.25], ["Nd", "24c", 0.125, 0, 0.25], ["W", "16a", 0, 0, 0], ["O", "96h", 0.0289, 0.0513, 0.6427]], "relaxed_in": "r²SCAN", "before_relaxation": {"source": "a calculated one from the Materials Project", "space_group": "Ia-3d", "cell": {"a": 12.639}, "sites": [["Li", "24d", 0.375, 0, 0.25], ["Nd", "24c", 0.125, 0, 0.25], ["W", "16a", 0, 0, 0], ["O", "96h", 0.0281, 0.0519, 0.6436]]}}, "values": {"formation_energy_eV_per_atom": -2.958, "energy_above_hull_meV_per_atom": 0, "band_gap_eV": 3.74, "gap_is_direct": false, "least_direct_gap_eV": 3.76, "density_g_per_cm3": 6.91, "volume_Å3_per_atom": 12.17, "magnetic_order_without_4f_moments": "none", "formation_energy_with_spin_orbit_eV_per_atom": -2.941, "band_gap_with_spin_orbit_eV": 3.68, "least_direct_gap_with_spin_orbit_eV": 3.7, "dimensions_of_bonding": 3, "is_polar": false, "nearest_neighbours_Å": {"Li–O": 1.91, "W–O": 1.93, "Nd–O": 2.43}, "neighbours": {"Li": "4 O at 1.91 Å [LiO₄ tetrahedron, angles 102 to 113°]", "Nd": "8 O (4 at 2.43 and 4 at 2.52 Å)", "W": "6 O at 1.93 Å [WO₆ octahedron, angles 86 to 94°]", "O": "1 Li at 1.91 Å, 1 W at 1.93 Å and 2 Nd at 2.43 and 2.52 Å"}, "shortest_distances_of_other_pairs_Å": {"Li–Nd": 3.12, "Li–W": 3.49, "Nd–W": 3.49, "Li–Li": 3.82, "Nd–Nd": 3.82}, "lowest_mixture_of_other_formulas": [{"formula": "Nd2WO6", "space_group": "C2/c", "share_of_atoms": 0.506, "formation_energy_eV_per_atom": -3.225, "structure_is_from": "the Materials Project"}, {"formula": "Li4WO5", "space_group": "P-1", "share_of_atoms": 0.375, "formation_energy_eV_per_atom": -2.394, "structure_is_by_analogy": true}, {"formula": "Nd6WO12", "space_group": "R-3", "share_of_atoms": 0.119, "formation_energy_eV_per_atom": -3.442, "structure_is_by_analogy": true}], "energy_above_that_mixture_meV_per_atom": -19}, "notes_on_the_results": {"notes": ["Through its 4 O, Li shares edges with 2 Nd, and corners with 4 Nd and 4 W. Through its 8 O, Nd shares edges with 2 Li, 4 Nd and 4 W, and corners with 4 Li. Through its 6 O, W shares edges with 6 Nd, and corners with 6 Li.", "The relaxed crystal is itself among the listed phases, one from the Materials Project, and the Materials Project or the COD lists a sample in its space group.", "No moments survive from a start with parallel spins.", "The band gap is indirect, from P to Γ. The least direct gap lies at Γ.", "In VASP's r²SCAN, the gap with spin–orbit coupling is 3.68 eV, against 3.74 eV without it."]}, "run_times": {"relaxation_and_ground_state": ["The learned potential PET-OMat, first guess at the structure, which DFT may not use (80 atoms): 15 s on 4 vCPUs (AMD EPYC).", "Our DFT code, r²SCAN single point, 2 runs (80 atoms): 12 s (4×4×4 k-mesh) and 21 s (3×3×3 k-mesh, spin-polarised) on 16 vCPUs.", "Our DFT code, r²SCAN relaxation (80 atoms, 3×3×3 k-mesh, 6 steps): 14 s on 16 vCPUs (AMD EPYC).", "Our DFT code, r²SCAN single point with band energies, 3 runs (80 atoms, 3×3×3 k-mesh): from 14 s (bands at 4 k-points) to 23 s (bands at 8 k-points) on 16 vCPUs, summing to 53 s."]}}